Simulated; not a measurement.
{"formula": "SrMn3Al9", "space_group": "C2/m", "property": "relaxed structure and formation energy", "method": {"name": "r²SCAN", "program": "dft", "known_error": "On magnetic metals in our tests, it missed measured formation enthalpies by 0.08 eV per atom and volumes by 2% on average. Its competing phases and elements may have used any of our builds. Put on one zero, their energies agreed within 0.13 meV per atom in nine of ten, but about one magnetic run in fifty ended in another state."}, "notes": ["A learned potential took the relaxation's first steps, and DFT finished it. No distortion of lower symmetry was looked for, except any that an order of spins or orbitals brings, so the crystal may be unstable against one.", "The hull is built from a list of measured and predicted phases of these elements, in the same method. Most of those were relaxed by a learned potential and then loosely by DFT, which in a few left the potential's cell as it was.", "In our tests the cohesive energies of 22 transition metals missed by 0.4 eV per atom on average, and a compound carries its elements' errors in proportion.", "The states at the Fermi level are averaged over about 0.1 eV.", "A label such as Mn1 counts that element's sites, in the structure's order.", "Our list of phases has no other structure of this formula, so none was compared.", "r²SCAN can give a metal moments that are too large, or that the real one lacks, and can choose the wrong order."], "values": {"formation_energy_eV_per_atom": -0.244, "energy_above_hull_meV_per_atom": 31, "cohesive_energy_eV_per_atom": 3.61, "band_gap_eV": 0.0, "states_at_fermi_level_per_eV_per_atom": 0.38, "unenhanced_sommerfeld_coefficient_mJ_per_K2_per_mol_of_atoms": 0.9, "density_g_per_cm3": 3.81, "volume_Å3_per_atom": 16.61, "magnetic_order": "antiferromagnetic", "kind_of_order_is_decided_in_this_method": true, "net_moment_μB_per_formula_unit": 0.0, "dimensions_of_bonding": 3, "is_polar": false, "nearest_neighbours_Å": {"Mn–Al": 2.58, "Sr–Al": 3.19}, "neighbours": {"Sr": "14 Al at 3.19 to 3.44 Å and 6 Mn (2 at 3.47 and 4 at 3.50 Å)", "Mn1": "10 Al (2 at 2.59, 4 at 2.63 and 4 at 2.81 Å) and 2 Sr at 3.47 Å [icosahedron]", "Mn2": "8 Al at 2.58 to 2.76 Å, 2 Mn at 2.59 Å and 2 Sr at 3.50 Å [icosahedron]", "Al1": "2 Mn at 2.59 Å, 8 Al (4 at 2.70 and 4 at 2.83 Å) and 2 Sr at 3.44 Å [icosahedron]", "Al2": "3 Mn (1 at 2.58, 1 at 2.61 and 1 at 2.63 Å), 7 Al at 2.70 to 3.04 Å and 2 Sr at 3.30 and 3.35 Å [distorted icosahedron]", "Al3": "3 Mn (1 at 2.71, 1 at 2.76 and 1 at 2.81 Å), 10 Al at 2.73 to 3.29 Å and 1 Sr at 3.19 Å"}, "lowest_mixture_of_other_formulas": [{"formula": "Mn3Al5", "space_group": "I4/mmm", "share_of_atoms": 0.615, "formation_energy_eV_per_atom": -0.283, "structure_is_from": "Alexandria"}, {"formula": "SrAl4", "space_group": "I4/mmm", "share_of_atoms": 0.385, "formation_energy_eV_per_atom": -0.26, "structure_is_from": "the Materials Project"}], "energy_above_that_mixture_meV_per_atom": 31}, "structure": {"cell": {"a": 5.184, "b": 13.022, "c": 6.872, "beta": 111.46}, "sites": [["Sr", "2a", 0, 0, 0], ["Mn", "2d", 0, 0.5, 0.5], ["Mn", "4e", 0.25, 0.25, 0], ["Al", "2c", 0, 0, 0.5], ["Al", "8j", 0.1019, 0.3834, 0.2237], ["Al", "8j", 0.1789, 0.1768, 0.3456]], "relaxed_in": "r²SCAN", "before_relaxation": {"source": "a calculated one, made by putting other elements into a structure from the Materials Project or the Crystallography Open Database and relaxing it with the learned potential PET-OMat", "space_group": "C2/m", "cell": {"a": 5.088, "b": 12.926, "c": 6.798, "beta": 110.88}, "sites": [["Sr", "2a", 0, 0, 0], ["Mn", "2d", 0, 0.5, 0.5], ["Mn", "4e", 0.25, 0.25, 0], ["Al", "2c", 0, 0, 0.5], ["Al", "8j", 0.0987, 0.3822, 0.2215], ["Al", "8j", 0.1709, 0.1783, 0.3356]]}}, "notes_on_the_results": {"notes": ["The formation energy is relative to fcc Sr (ferromagnetic in r²SCAN, unlike the real metal; the moments lower that metal by about 8 meV per Sr atom), antiferromagnetic δ-Mn (lower in r²SCAN than its usual form) and fcc Al.", "Against the structure on which the magnetic orders were first compared, the lowest one's relaxation shifts atoms by up to 0.04 Å."]}, "run_times": {"relaxation_and_ground_state": ["The learned potential PET-OMat, first guess at the structure, which DFT may not use (13 atoms): 10 s on 4 vCPUs (AMD EPYC).", "r²SCAN single point, 18 runs (spin-polarised): from 13 s (13 atoms, 48 k-points) to 91 s (26 atoms, 120 k-points, light settings) on 4 vCPUs, summing to 14 min.", "r²SCAN single point, 3 runs (120 k-points, spin-polarised): from 3 s (26 atoms, light settings) to 4 s (52 atoms) on one H100 GPU, summing to 11 s.", "r²SCAN single point, 2 runs (spin-polarised, light settings): 8 s (13 atoms, 320 k-points) and 22 s (52 atoms, 80 k-points) on 16 vCPUs (AMD EPYC).", "r²SCAN relaxation, 5 runs (spin-polarised): from 15 s (26 atoms, 80 k-points, 6 steps) to 42 s (52 atoms, 48 k-points, 6 steps) on 16 vCPUs (AMD EPYC), summing to 1.9 min.", "r²SCAN relaxation (13 atoms, 192 k-points, spin-polarised, 5 steps): 28 s on 4 vCPUs (AMD EPYC 9R45).", "r²SCAN single point with band energies (26 atoms, 240 k-points, bands at 156 k-points, spin-polarised): 39 s on 16 vCPUs (AMD EPYC).", "Together these used 1.8 vCPU-hours and 11 s of an H100."]}}